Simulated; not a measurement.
{"formula": "Cu2HfSe3", "space_group": "C2/m", "property": "refractive index and optical absorption", "method": {"name": "r²SCAN by independent particles, moved to HSE06's gap, without excitons, local fields, phonons or spin–orbit coupling", "program": "dft", "known_error": "In our tests on 54 crystals with direct gaps over 1.2 eV, it missed the refractive index measured below the gap by 3% on average, while Abbe numbers were about a quarter too high, and absorption near the edge was often only half the measured."}, "notes": ["The onsets share the error of HSE06's gap. In our tests on nine compounds of Cu with an early transition metal, HSE06 was usually too wide, by 0.3 eV on average, and in two such oxides of Ag it was within 0.25.", "Coordinates of k are in the reciprocal axes of the conventional cell.", "The remaining notes are on the crystal's structure and ground state.", "r²SCAN puts Cu's and Ag's filled d levels too high, so such a compound's gap is typically 0.6 to 1.1 eV too narrow, and can close."], "caution": "Some of these results are doubtful; see the notes after them.", "values": {"refractive_index_at_long_wavelengths": 3.01, "electronic_permittivity": 9.04, "refractive_index_at_589_nm": 3.5, "refractive_index_at_589_nm_by_polarisation": {"at 16° from a": 3.39, "along b": 3.45, "at 22° from c": 3.66}, "birefringence_at_long_wavelengths": 0.124, "birefringence_at_589_nm": 0.274, "abbe_number": null, "onset_of_direct_absorption_at_1_per_μm_eV": 1.63, "onset_above_band_gap_eV": 0.36, "onset_of_direct_absorption_at_10_per_μm_eV": 2.3, "direct_absorption_at_589_nm_per_μm": 7.5, "efficiency_of_an_ideal_solar_cell_0.5_μm_thick_by_direct_absorption_percent": 22.1}, "structure": {"cell": {"a": 19.151, "b": 3.855, "c": 6.842, "beta": 96.83}, "sites": [["Cu", "4i", 0.045, 0, 0.1596], ["Cu", "4i", 0.2906, 0, 0.5587], ["Hf", "4i", 0.3524, 0, 0.9525], ["Se", "4i", 0.0848, 0, 0.8328], ["Se", "4i", 0.2459, 0, 0.2153], ["Se", "4i", 0.4161, 0, 0.6451]], "relaxed_in": "r²SCAN", "starting_structure": "a calculated one, made by putting other elements into a structure from the Materials Project or the Crystallography Open Database and relaxing it with the learned potential PET-OMat"}, "ground_state": {"method": "r²SCAN", "program": "dft", "energy_above_hull_meV_per_atom": 0, "magnetic_order": "none"}, "notes_on_the_results": {"notes": ["Every transition is moved up by 0.68 eV, which makes the least direct gap 1.48 eV, as in HSE06. The band gap in HSE06 is 1.27 eV, and without phonons nothing is absorbed between the two.", "The transition across r²SCAN's least direct gap, at the zone-boundary point k = (0, 0, 0.5), is weak: its Kane energy 2|p|²/m is 0.02 eV, as a mean over polarisations. The first transition at that point whose mean Kane energy is 1 eV or more lies 1.19 eV higher.", "Some polarisation reaches 1 per μm at 1.58 eV, and at 1.84 eV all of them do, a spread of 0.26 eV. The first polarisation lies along b and the last at 9° from c, 90° apart.", "Up to 8 eV, the mean ε₂, smoothed by 0.1 eV, has peaks of 9.6 at 3.5 eV and 8.2 at 6.3 eV.", "Light of 589 nm lies above the direct gap, so the index there is the real part of a complex one, which we haven't tested and which can change fast with the wavelength. The mean index rises by 0.2687 from 656 to 486 nm, for an Abbe number of 9.3, which doesn't count, since the crystal absorbs at or near those wavelengths.", "Sunlight (AM1.5G) offers 36.7 mA/cm² above the band gap of 1.27 eV, of which a film 500 nm thick on a mirror, with no reflection at its front, absorbs 24.9 by direct transitions. With only the radiative loss of a perfect absorber with that gap, a film's efficiency would be 22.1%.", "Spin–orbit coupling, which is left out, narrows the band gap by 0.06 eV, but hardly changes the least direct one."]}, "run_times": {"this_property": ["HSE06 single point with band energies (12 atoms, 64 k-points, bands at 4 k-points): 36 s on 16 vCPUs (AMD EPYC).", "r²SCAN single point with independent-particle optics (12 atoms, 135 k-points, 171 bands, k·p interpolation between the k-points): 94 s on 4 vCPUs (AMD EPYC).", "r²SCAN single point with independent-particle optics (12 atoms, 135 k-points, 1 k-point for the optics, 28 empty bands): 43 s on 4 vCPUs (AMD EPYC).", "Together these used 19 vCPU-minutes."]}}